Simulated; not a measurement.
{"formula": "CdS", "space_group": "P6_3mc", "property": "an insulator's band gap by Slater's half-occupation idea, a semilocal stand-in for GW", "method": {"name": "the DFT-1/2 method, starting from the crystal as relaxed in r²SCAN+rVV10", "program": "VASP 6.6.1; Quantum ESPRESSO 7.5 for the free atoms' tabulated potentials", "run_in": "PBEsol-1/2", "in_general": "Ferreira, Marques and Teles's method (2008) adds to PBEsol the change in an atom's potential on losing half an electron, cut off to give the widest gap. It is self-consistent, without spin–orbit coupling. Against Tran and Blaha's measured gaps (2017), ours average 0.3 eV too wide for 32 semiconductors (at worst 1.0), and too narrow for five wide-gap oxides (0.5), seven wide-gap halides (1.0), and copper(I) oxide and halides (0.9). Quantum ESPRESSO's atomic code gives that change in the potential, and VASP the levels. Our own scripts trim the change, add it to the PAW data, choose the shells and radii, and find the band edges.", "caveats": ["Its base functional and its rule for d shells were kept here partly because the alternatives overshot measured gaps further, and this crystal may have been among those compared."]}, "caution": "Some of these results are doubtful; see the notes after them.", "structure": {"cell": {"a": 4.146, "c": 6.731}, "sites": [["Cd", "2b", "1/3", "2/3", 0], ["S", "2b", "1/3", "2/3", 0.3773]], "relaxed_in": "r²SCAN+rVV10", "starting_structure": "a measured one from the Crystallography Open Database"}, "values": {"band_gap_in_PBEsol-1/2_in_eV": 2.62, "excess_of_the_least_direct_gap_over_the_band_gap_in_PBEsol-1/2_in_eV": 0}, "notes_on_the_results": {"notes": ["Band gap in PBEsol-1/2, by VASP, on the structure that r²SCAN+rVV10 gave: 2.62 eV, direct, at Γ.", "In plain PBEsol, the valence top's projection on the atoms' orbitals is 77% S p and 18% Cd d. Half an electron was taken from S 3p.", "The radius was scanned on a coarser k-mesh, where plain PBEsol gives a gap of 1.06 eV. With S 3p's potential cut off at 1.57, 1.83 and 2.14 Å, the gap is 2.27, 2.59 and 2.52 eV, so 1.93 Å was taken, at the peak of a curve through those.", "With the correction, Cd 4d holds 24% of the top on that mesh, short of the quarter from which a shell is corrected. Correcting it too would give 3.06 eV there, in place of 2.62. That threshold is only a convention, and a like crystal may fall on its other side.", "With the correction, the projection is 71% S p and 25% Cd d at the valence top, and 60% Cd s and 39% S s at the conduction bottom. Only 59% of the bottom projects on the atoms' orbitals, so much of it lies outside their spheres, which those shares don't show.", "Band gap in r²SCAN+rVV10 itself, by our DFT code in the ground state: 1.61 eV, direct, at Γ."]}, "run_times": {"this_calculation": ["VASP, PBEsol-1/2 ground state and band-edge search, with the coarser runs that choose the correction (4 atoms, 144 k-points): 71 s on 16 vCPUs (AMD EPYC)."]}}